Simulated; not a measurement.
{"formula": "Rb3Ca2PuO6", "space_group": "C2/m", "property": "Bader charges", "method": {"name": "r²SCAN+U (U = 1 eV on Pu), with Bader's analysis of the density", "program": "our DFT code", "known_error": "In our tests on over 100 crystals, our DFT code's and VASP's mean charges of an element differed by 0.01 e in the median, and by about 0.3 e at most, in perchlorates, where our DFT code's match a calculation with all the electrons."}, "notes": ["A Bader charge is not an oxidation state: in a salt it's usually smaller, and in an alloy it also counts how the atoms share the space.", "Our own script averages the atoms' charges, and gives any maximum of the density on a bond between two like atoms of a non-metal or metalloid to those atoms.", "The values leave out spin–orbit coupling.", "The remaining notes are on the crystal's structure and ground state.", "r²SCAN+U can choose the wrong magnetic order, or give one to a crystal that really has none."], "caution": "The crystal's structure or ground state is in some doubt; see the notes after the results.", "structure": {"cell": {"a": 6.054, "b": 10.48, "c": 6.774, "beta": 107.25}, "sites": [["Rb", "2a", 0, 0, 0], ["Rb", "4g", 0, 0.3275, 0], ["Ca", "4h", 0, 0.1664, 0.5], ["Pu", "2d", 0, 0.5, 0.5], ["O", "4i", 0.2564, 0, 0.6806], ["O", "8j", 0.2116, 0.348, 0.678]], "relaxed_in": "r²SCAN+U (U = 1 eV on Pu)", "starting_structure": "a calculated one from the Alexandria database"}, "values": {"mean_charges_e": {"Rb": 0.81, "Ca": 1.56, "Pu": 2.51, "O": -1.34}, "mean_basin_volumes_Å3": {"Rb": 23.1, "Ca": 12.2, "Pu": 15.1, "O": 16.1}}, "ground_state": {"method": "r²SCAN+U", "program": "our DFT code", "energy_above_hull_meV_per_atom": 0, "magnetic_order": "ferromagnetic", "kind_of_order_is_decided_in_this_method": false}, "notes_on_the_results": {"notes": ["The remaining notes are on the crystal's structure and ground state.", "The ground state's moments on plutonium are the spins alone, without the orbital moments that spin–orbit coupling brings. The real moments on plutonium, and their order, may be quite different, or they may vanish.", "The magnetic order is undecided, since the lowest states are too close to rank with confidence.", "The gap depends on the order: in r²SCAN+U and on the same k-points, another state, with opposed spins and no net moment, has a gap that is 0.07 eV wider."]}, "run_times": {"this_property": ["Our DFT code, r²SCAN+U single point with Bader charges (12 atoms, 192 k-points, spin-polarised): 35 s on 16 vCPUs (Intel Xeon)."]}}